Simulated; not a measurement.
{"formula": "Cd4SeS3", "space_group": "R3m", "property": "point defect", "of": {"defect": "N on Se's site"}, "method": {"name": "HSE06 supercell at one k-point, with the atoms held where r²SCAN+rVV10 left them after a search in PBEsol, and corrected for its size", "program": "VASP 6.6.1, with our DFT code for the band gap and the permittivities, and pydefect 0.10.1 for the correction", "known_error": "Only two deep acceptors' levels were checked, which were 0.06 and 0.13 eV deeper than measured; it binds localised holes less deeply than our study in r²SCAN, by up to 2 eV in the widest gaps."}, "notes": ["Charges from +3 to −1 were calculated, in a supercell of 56 atoms whose images lie 11.1 Å apart. There, at one mean-value k-point, away from Γ, VASP relaxed 13 defect structures with PBEsol, and then, with r²SCAN+rVV10, the best at each charge that the defect held. A relaxation stops, often at its first step in the second functional, once it is predicted to gain under 4 meV more in the first or 8 meV in the second, and that gain is counted. One that runs out of steps may have up to 50 meV left. The size correction (after Kumagai and Oba) uses a static permittivity of 9.2.", "Only the nearest neighbours are listed, so longer bonds may be left out.", "The remaining notes are on the crystal's structure and ground state.", "The gap in r²SCAN+rVV10 is typically 20 to 30% too narrow, by our tests."], "caution": "The crystal's structure or ground state is in some doubt; see the notes after the results.", "structure": {"cell": {"a": 4.179, "c": 40.993}, "sites": [["Cd", "3a", 0, 0, 0], ["Cd", "3a", 0, 0, 0.2447], ["Cd", "3a", 0, 0, 0.4964], ["Cd", "3a", 0, 0, 0.7481], ["Se", "3a", 0, 0, 0.3091], ["S", "3a", 0, 0, 0.0617], ["S", "3a", 0, 0, 0.5582], ["S", "3a", 0, 0, 0.8099]], "relaxed_in": "r²SCAN+rVV10", "starting_structure": "a calculated one from the Alexandria database"}, "values": {"host_band_gap_eV": 1.71, "stable_charges": [0, -1], "further_charges_may_be_stable": true, "transition_levels": [{"charges": "0/-1", "above_valence_band_eV": 0.42, "below_conduction_band_eV": 1.29}]}, "ground_state": {"method": "r²SCAN+rVV10", "program": "our DFT code", "energy_above_hull_meV_per_atom": 7, "magnetic_order": "none"}, "notes_on_the_results": {"notes": ["VASP then ran HSE06 on three of the defect's structures and on the perfect cell, with the atoms held. Those are the states that were stable in r²SCAN or might become so, and the hybrid hasn't tested any other charge. The valence-band top is the perfect cell's highest level, moved by r²SCAN's step from its k-point to the true top, and the gap of 1.7 eV is HSE06's by our DFT code.", "As the Fermi level rises through the gap, the defect's charge goes from 0 to −1. (0/−1) lies 0.42 eV above the valence-band top and 1.29 eV below the conduction-band bottom. No positive state was found to be stable in the gap (but no starting structure put a second hole into the first one's distortion).", "Counting from the valence-band top, the study from r²SCAN+rVV10's energies, in the same gap, has (0/−1) at 0.53 eV. That study's energy at a charge of 0 isn't plain r²SCAN's, whose self-interaction tends to spread a carrier. The trapped hole's energy is taken from its orbital, as calculated in the same structure without that carrier.", "At a charge of −1, it has 4 Cd at 2.16 Å, where Se had 4 Cd at 2.61 to 2.64 Å. At a charge of 0, with one unpaired electron and 64% of the atoms' spin on one N, it has 4 Cd at 2.18 to 2.29 Å, where Se had 4 Cd at 2.61 to 2.64 Å.", "With self-interaction taken out, the study in r²SCAN traps a hole 0.53 eV from the valence-band top, at a charge of 0. Methods can differ by half an eV or more on such a carrier, even on one structure.", "The remaining notes are on the crystal's structure and ground state.", "Another structure of this formula, one from Alexandria in space group Pmn2_1, lies 5 meV per atom below the crystal."]}, "run_times": {"this_property": ["Our DFT code, r²SCAN single point, 2 runs (8 atoms): 6 s (64 k-points) and 13 s (196 k-points) on 4 vCPUs (AMD EPYC).", "Our DFT code, r²SCAN single point with band energies, 3 runs (8 atoms): from 8 s (64 k-points, bands at 7 k-points) to 15 s (64 k-points, bands at 41 k-points) on 4 vCPUs (AMD EPYC), summing to 33 s.", "Our DFT code, HSE06 single point (8 atoms, 100 k-points): 40 s on 16 vCPUs (AMD EPYC).", "Our DFT code, r²SCAN DFPT Γ-point phonons, permittivity and Born charges with their ground state (8 atoms, 128 k-points, 432-point k-mesh for the density and further k-points of its own for the field's response): 83 s on 16 vCPUs (AMD EPYC).", "pydefect, finite-size charge corrections, 18 runs: 2 to 3 s each on 4 vCPUs, summing to 42 s.", "Its runs, timed or not, include those on the perfect crystal, and the semilocal search for the defect's structures."]}}